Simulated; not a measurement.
{"formula": "Ba5P", "space_group": "C2/m", "property": "magnetic ground state among collinear orders", "method": {"name": "r²SCAN", "program": "dft", "known_error": "On metals with no moment on V to Ni or in an f shell in our tests, it told rightly whether a magnet has a net moment or is an antiferromagnet in 4 of 7, gave moments to 7 of 18 that have no magnetic order, and made weak magnets' moments several times too large. Its competing phases and elements may have used any of our builds. Put on one zero, their energies agreed within 0.13 meV per atom in nine of ten, but about one magnetic run in fifty ended in another state."}, "notes": ["The moments are spins alone, and a site's is that within a sphere whose radius is about 0.4 of its atom's shortest bond.", "A label such as Ba1 counts that element's sites, in the structure's order."], "caution": "Some of these results are doubtful; see the notes after them.", "values": {"magnetic_order": "antiferromagnetic", "kind_of_order_is_decided_in_this_method": true, "net_moment_μB_per_formula_unit": 0.0, "site_moments_μB": {"Ba1": [0.09, -0.09], "Ba3": [0.04, -0.04]}}, "structure": {"cell": {"a": 15.724, "b": 4.178, "c": 11.336, "beta": 121.33}, "sites": [["Ba", "2a", 0, 0, 0], ["Ba", "4i", 0.3389, 0, 0.2488], ["Ba", "4i", 0.3933, 0, 0.6044], ["P", "2c", 0, 0, 0.5]], "relaxed_in": "r²SCAN", "starting_structure": "a calculated one from the Alexandria database"}, "ground_state": {"method": "r²SCAN", "program": "dft", "energy_above_hull_meV_per_atom": 73}, "notes_on_the_results": {"notes": ["By their coarse meshes of k-points, the list's energies can be several meV off.", "Spins are parallel out to 10.05 Å, and opposed in all of the Ba1–Ba1 pairs at 10.10 Å and in all at 11.34 Å. The spins form alternating (001) layers, 9.7 Å apart. Only some starts reach its moments, and DFT often gives such a metal moments that the real one lacks, so this one's may not be real.", "This is the lowest state found from six collinear starts. The list's distances and energies, per magnetic atom, are from rougher runs with fewer k-points, on the structure relaxed from parallel spins. With the two compared states relaxed and with the full k-points, this state lies 32 meV per magnetic atom below parallel spins. Most of the moment lies outside the spheres of the atoms that count as magnetic, so these energies aren't couplings between those atoms' spins. The list leaves out the state without moments, which lies at +130. The atoms that count as magnetic here are 1/5 of the Ba.", "This order ends lower than in the list, after a relaxation that strains the crystal by up to 1.9% and shifts atoms by up to 0.05 Å."]}}